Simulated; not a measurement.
{"series": "decomposition of an adsorbed fragment, as the site's atoms change (reaction: GeH₃* → GeH₂* + H*; crystal: Si; face: (001)-2×1; cover of the other sites: none; site: the two atoms of one dimer; other atom's group: H)", "what_changes": "the site's atoms", "about": "These values are gathered from the members' own records, and the series may have further members that aren't given here. A pair of members is compared in the methods that have both. The methods disagree on it if two put it in opposite orders, each by more than any stated margin, and it's otherwise too close to tell if one is within that margin. Signs are counted likewise. A percentage is null where the mean size is within the margin. Agreement between methods doesn't show that they're right.", "quantities": [{"quantity": "the reaction energy, in eV", "methods_and_checks": ["Plane-wave PAW DFT on slabs in the DFT code, with no zero-point terms. A learned potential proposed the structures, r²SCAN+rVV10 converged them, and any other method is a single point on those. This sort of step missed our check against measurements. Against a barrier that we estimated from the measured lifetime of SiH₃ on Si(001) and an assumed prefactor, with zero-point terms added and the lowest of our mechanisms, r²SCAN+rVV10 was 0.34 eV too low (36% of its size). On the same structures the error was 0.34 eV (37%) in HSE06-D3(BJ), 0.53 eV (56%) in rev-vdW-DF2, 0.40 eV (43%) in RPBE. RPBE has no dispersion term, so can put a state that dispersion binds, as it does a large adsorbed molecule, far too high. The methods' agreement is therefore also counted without it."], "members": [{"member": "at the two atoms of one dimer (Ge–GeH₃ and Ge–H)", "note": "Its own record lists a doubt. In one of its states a bare dimer is flat, and the methods disagree on what that costs.", "r²SCAN+rVV10": -1.07, "HSE06-D3(BJ)": -1.01, "rev-vdW-DF2": -0.97, "RPBE": -0.87}, {"member": "at the two atoms of one dimer (Si–GeH₃ and Ge–H)", "note": "Its own record lists a doubt. In one of its states a bare dimer is flat, and the methods disagree on what that costs.", "r²SCAN+rVV10": -1.04, "HSE06-D3(BJ)": -0.97, "rev-vdW-DF2": -0.93, "RPBE": -0.85}, {"member": "at the two atoms of one dimer (Si–GeH₃ and Si–H)", "note": "Its own record lists a doubt.", "r²SCAN+rVV10": -1.05, "HSE06-D3(BJ)": -0.97, "rev-vdW-DF2": -0.94, "RPBE": -0.86}], "agreement": {"margin": 0.03, "all methods but RPBE": {"on_each_member's_sign": {"agree": 3, "disagree": 0}, "on_each_pair's_order": {"agree": 0, "disagree": 0, "too_close_to_tell": 3}}, "all methods": {"on_each_member's_sign": {"agree": 3, "disagree": 0}, "on_each_pair's_order": {"agree": 0, "disagree": 0, "too_close_to_tell": 3}}, "HSE06-D3(BJ) against r²SCAN+rVV10": {"on_each_member's_sign": {"agree": 3, "disagree": 0}, "on_each_pair's_order": {"agree": 0, "disagree": 0, "too_close_to_tell": 3}, "mean_difference": 0.07, "mean_absolute_difference_as_percent_of_the_mean_size": 6.6, "mean_absolute_difference_in_changes_between_members_as_percent_of_their_mean_size": null}, "rev-vdW-DF2 against r²SCAN+rVV10": {"on_each_member's_sign": {"agree": 3, "disagree": 0}, "on_each_pair's_order": {"agree": 0, "disagree": 0, "too_close_to_tell": 3}, "mean_difference": 0.107, "mean_absolute_difference_as_percent_of_the_mean_size": 10.1, "mean_absolute_difference_in_changes_between_members_as_percent_of_their_mean_size": null}, "RPBE against r²SCAN+rVV10": {"on_each_member's_sign": {"agree": 3, "disagree": 0}, "on_each_pair's_order": {"agree": 0, "disagree": 0, "too_close_to_tell": 3}, "mean_difference": 0.193, "mean_absolute_difference_as_percent_of_the_mean_size": 18.4, "mean_absolute_difference_in_changes_between_members_as_percent_of_their_mean_size": null}}}]}